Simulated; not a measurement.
{"formula": "Sb2(SO4)3", "space_group": "R-3", "property": "refractive index and optical absorption", "method": {"name": "r²SCAN by independent particles, moved to HSE06's gap, without excitons, local fields, phonons or spin–orbit coupling", "program": "dft", "known_error": "In our tests on 54 crystals with direct gaps over 1.2 eV, it missed the refractive index measured below the gap by 3% on average, while Abbe numbers were about a quarter too high, and absorption near the edge was often only half the measured."}, "notes": ["If p, d or f levels of Sb form a band edge, spin–orbit coupling mixes them, which can brighten a weak or forbidden transition, though not one that parity forbids.", "Coordinates of k are in the reciprocal axes of the conventional cell.", "The remaining notes are on the crystal's structure and ground state.", "The gap in r²SCAN is typically 20 to 30% too narrow, by our tests.", "With spin–orbit coupling a gap in r²SCAN is usually too narrow, so it needn't be nearer the real one than the gap without."], "caution": "Some of these results are doubtful; see the notes after them.", "structure": {"cell": {"a": 9.461, "c": 20.737}, "sites": [["Sb", "6c", 0, 0, 0.1295], ["Sb", "6c", 0, 0, 0.3618], ["S", "18f", -0.0092, 0.251, 0.7496], ["O", "18f", -0.0081, 0.8162, 0.187], ["O", "18f", 0.0109, 0.2496, 0.0857], ["O", "18f", 0.0355, 0.5137, 0.0687], ["O", "18f", 0.0713, 0.1968, 0.6996]], "relaxed_in": "r²SCAN", "starting_structure": "a calculated one from the Materials Project"}, "values": {"refractive_index_at_long_wavelengths": 1.71, "electronic_permittivity": 2.93, "refractive_index_at_589_nm": 1.74, "refractive_index_at_589_nm_by_polarisation": {"across c": 1.77, "along c": 1.69}, "birefringence_at_long_wavelengths": 0.071, "birefringence_at_589_nm": 0.078, "abbe_number": 37, "onset_of_direct_absorption_at_1_per_μm_eV": 5.84, "onset_above_band_gap_eV": 0.05, "onset_of_direct_absorption_at_10_per_μm_eV": 5.99, "direct_absorption_at_589_nm_per_μm": 0, "efficiency_of_an_ideal_solar_cell_0.5_μm_thick_by_direct_absorption_percent": 0.0}, "ground_state": {"method": "r²SCAN", "program": "dft", "energy_above_hull_meV_per_atom": 21, "magnetic_order": "none"}, "notes_on_the_results": {"notes": ["Every transition is moved up by 0.87 eV, which makes the least direct gap 5.79 eV, as in HSE06. That is also its band gap.", "The transition across r²SCAN's least direct gap, at the zone-boundary point k = (0, 0, 1.5), is forbidden or nearly so: its Kane energy 2|p|²/m is under 0.01 eV. The first transition at that point whose mean Kane energy is 1 eV or more lies 0.33 eV higher.", "The polarisations' onsets lie close together: their spread, from where one reaches 1 per μm to where all do, is 0.01 eV.", "Up to 13 eV, the mean ε₂, smoothed by 0.1 eV, has peaks of 2.6 at 6.3 eV, 3.9 at 6.8 eV and 3.0 at 8.5 eV.", "Spin–orbit coupling, which is left out, narrows the least direct gap by 0.11 eV, and may move the onsets by as much.", "The onsets share the error of HSE06's gap. In our tests on crystals other than halides to which it gave 4 to 6 eV, HSE06 missed 14 measured band gaps by 0.4 eV on average, nearly always too narrow, and 28 edges of absorption by as much, either way.", "The remaining notes are on the crystal's structure and ground state.", "The crystal's relaxation moved far from the starting structure.", "The crystal lies 21 meV per atom above another structure of this formula, one from OQMD in space group P2_1/c."]}, "run_times": {"this_property": ["HSE06 single point with band energies (34 atoms, 16 k-points, bands at 3 k-points): 26 s on 16 vCPUs (AMD EPYC).", "r²SCAN single point with independent-particle optics (34 atoms, 50 k-points, 230 bands, k·p interpolation between the k-points): 43 s on 16 vCPUs (AMD EPYC).", "r²SCAN single point with independent-particle optics (34 atoms, 50 k-points, 1 k-point for the optics, 68 empty bands): 19 s on 16 vCPUs (AMD EPYC).", "Together these used 23 vCPU-minutes."]}}